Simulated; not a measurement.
{"formula": "SmCrS3", "space_group": "Pnma", "property": "band gap", "method": {"name": "HSE06, without phonons or spin–orbit coupling", "program": "our DFT code", "known_error": "In our tests on 44 magnetic insulators of 3d metals, HSE06 missed the measured gap, mostly an edge of absorption, by 0.7 eV on average, and was usually too wide."}, "notes": ["Real 4f levels can lie within the gap, and absorb light below it.", "HSE06 can open a false gap in a magnetic chalcogenide, pnictide or intermetallic compound of V, Cr, Fe, Co or Ni that is really a metal, or make a real gap far too wide: in one of our tests three times the measured one.", "The remaining notes are on the crystal's structure and ground state.", "The measured crystal that matches it was made under high pressure, and may be only metastable at normal pressure.", "Sm is calculated as trivalent, with its 4f electrons held in the core, so their moment and levels are left out. Its PAW file is pslibrary's, regenerated with an added f projector that was set by agreement with VASP.", "Sm's empty 4f level may really lie below the conduction band, and narrow the gap.", "r²SCAN can choose the wrong magnetic order, or give one to a crystal that really has none."], "caution": "The crystal's structure or ground state is in some doubt; see the notes after the results.", "values": {"band_gap_eV": 1.06, "gap_type": "direct", "valence_top_at": "Γ", "conduction_bottom_at": "Γ", "least_direct_gap_eV": 1.06}, "structure": {"cell": {"a": 7.668, "b": 3.749, "c": 13.037}, "sites": [["Sm", "4c", 0.0908, 0.25, 0.1712], ["Cr", "4c", 0.345, 0.25, 0.949], ["S", "4c", 0.1943, 0.25, 0.7894], ["S", "4c", 0.3394, 0.25, 0.5058], ["S", "4c", 0.4833, 0.25, 0.1113]], "relaxed_in": "r²SCAN", "starting_structure": "a measured one from the Crystallography Open Database"}, "ground_state": {"method": "r²SCAN", "program": "our DFT code", "energy_above_hull_meV_per_atom": 0, "band_gap_eV": 0.65, "magnetic_order_without_4f_moments": "antiferromagnetic"}, "notes_on_the_results": {"notes": ["The remaining notes are on the crystal's structure and ground state.", "Against the structure on which the magnetic orders were first compared, the lowest one's relaxation strains the crystal by up to 1.6% and shifts atoms by up to 0.07 Å."]}, "run_times": {"this_property": ["Our DFT code, HSE06 single point with band energies, 2 runs (20 atoms, 24 k-points, bands at 1 k-point, spin-polarised): 6.6 to 8.4 min each on 16 vCPUs (AMD EPYC).", "Our DFT code, PBEsol+U single point, 6 runs (20 atoms, 8 k-points, spin-polarised): 10 to 19 s each on 4 vCPUs (AMD EPYC), summing to 94 s.", "Our DFT code, PBEsol+U search for the lowest filling of the orbitals (20 atoms, 8 k-points, spin-polarised, light settings): 11 s on 4 vCPUs (AMD EPYC).", "Together these used 4.1 vCPU-hours."]}}